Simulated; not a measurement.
{"formula": "Sr4FeSnO8", "space_group": "P4/mmm", "property": "relaxed structure and formation energy", "method": {"name": "r²SCAN+U (U = 2.5 eV on Fe)", "program": "dft", "known_error": "On oxides and halides with a U in our tests, it missed measured formation enthalpies by 0.03 eV per atom and volumes by 1% on average. Its competing phases and elements may have used any of our builds. Put on one zero, their energies agreed within 0.13 meV per atom in nine of ten, but about one magnetic run in fifty ended in another state."}, "notes": ["A learned potential took the relaxation's first steps, and DFT finished it. No distortion of lower symmetry was looked for, except any that an order of spins or orbitals brings, so the crystal may be unstable against one.", "The values with spin–orbit coupling rest on a further run, with no atom moved and the spins started along c. All the others leave it out.", "The hull is built from a list of measured and predicted phases of these elements, in the same method. Most of those were relaxed by a learned potential and then loosely by DFT, which in a few left the potential's cell as it was.", "The energies of the metals with a U, and of O₂, F₂ and Cl₂, each have a shift that is fitted to measured formation enthalpies.", "The states at the Fermi level are averaged over about 0.1 eV.", "A label such as Sr1 counts that element's sites, in the structure's order.", "The formation energy is relative to fcc Sr (ferromagnetic in r²SCAN, unlike the real metal; the moments lower that metal by about 8 meV per Sr atom), Fe's fitted energy, grey Sn and O₂'s fitted energy.", "Our list of phases has no other structure of this formula, so none was compared.", "r²SCAN+U can choose the wrong magnetic order, or give one to a crystal that really has none."], "caution": "Some of these results are doubtful; see the notes after them.", "structure": {"cell": {"a": 3.973, "c": 12.486}, "sites": [["Sr", "2g", 0, 0, 0.3483], ["Sr", "2h", 0.5, 0.5, 0.1374], ["Fe", "1a", 0, 0, 0], ["Sn", "1d", 0.5, 0.5, 0.5], ["O", "2e", 0, 0.5, 0.5], ["O", "2f", 0, 0.5, 0], ["O", "2g", 0, 0, 0.153], ["O", "2h", 0.5, 0.5, 0.3332]], "relaxed_in": "r²SCAN+U (U = 2.5 eV on Fe)", "before_relaxation": {"source": "a calculated one, made by putting other elements into a structure from the Materials Project or the Crystallography Open Database and relaxing it with the learned potential PET-OMat", "space_group": "P4/mmm", "cell": {"a": 4.028, "c": 12.598}, "sites": [["Sr", "2g", 0, 0, 0.3479], ["Sr", "2h", 0.5, 0.5, 0.1371], ["Fe", "1a", 0, 0, 0], ["Sn", "1d", 0.5, 0.5, 0.5], ["O", "2e", 0, 0.5, 0.5], ["O", "2f", 0, 0.5, 0], ["O", "2g", 0, 0, 0.1546], ["O", "2h", 0.5, 0.5, 0.3331]]}}, "values": {"formation_energy_eV_per_atom": -2.605, "energy_above_hull_meV_per_atom": 17, "band_gap_eV": 0.0, "states_at_fermi_level_per_eV_per_atom": 0.04, "unenhanced_sommerfeld_coefficient_mJ_per_K2_per_mol_of_atoms": 0.1, "density_g_per_cm3": 5.5, "volume_Å3_per_atom": 14.08, "magnetic_order": "ferromagnetic", "kind_of_order_is_decided_in_this_method": false, "net_moment_μB_per_formula_unit": 4.0, "formation_energy_with_spin_orbit_eV_per_atom": -2.603, "band_gap_with_spin_orbit_eV": 0.0, "states_at_fermi_level_with_spin_orbit_per_eV_per_atom": 0.04, "dimensions_of_bonding": 3, "is_polar": false, "nearest_neighbours_Å": {"Fe–O": 1.91, "Sn–O": 1.99, "Sr–O": 2.44}, "neighbours": {"Sr1": "9 O (1 at 2.44, 4 at 2.75 and 4 at 2.82 Å)", "Sr2": "9 O (1 at 2.45, 4 at 2.62 and 4 at 2.82 Å)", "Fe": "6 O (2 at 1.91 and 4 at 1.99 Å) [FeO₆ octahedron]", "Sn": "6 O (4 at 1.99 and 2 at 2.08 Å) [SnO₆ octahedron]", "O1": "2 Sn at 1.99 Å (180° apart) and 4 Sr at 2.75 Å", "O2": "2 Fe at 1.99 Å (180° apart) and 4 Sr at 2.62 Å", "O3": "1 Fe at 1.91 Å and 5 Sr (1 at 2.44 and 4 at 2.82 Å)", "O4": "1 Sn at 2.08 Å and 5 Sr (1 at 2.45 and 4 at 2.82 Å)"}, "shortest_distances_of_other_pairs_Å": {"Sr–Fe": 3.29, "Sr–Sn": 3.39, "Sr–Sr": 3.43, "Fe–Fe": 3.97, "Sn–Sn": 3.97}, "lowest_mixture_of_other_formulas": [{"formula": "Sr2FeO4", "space_group": "I4/mmm", "share_of_atoms": 0.5, "formation_energy_eV_per_atom": -2.517, "structure_is_from": "the Materials Project"}, {"formula": "Sr2SnO4", "space_group": "P4_2/ncm", "share_of_atoms": 0.5, "formation_energy_eV_per_atom": -2.727, "structure_is_from": "the Materials Project"}], "energy_above_that_mixture_meV_per_atom": 17}, "notes_on_the_results": {"notes": ["Through its 9 O, Sr1 shares faces with 5 Sr and 4 Sn, edges with 4 Sr, and corners with 8 Sr and 1 Fe. Through its 9 O, Sr2 shares faces with 5 Sr and 4 Fe, edges with 4 Sr, and corners with 8 Sr and 1 Sn. Through its 6 O, Fe shares faces with 8 Sr, and corners with 2 Sr and 4 Fe (Fe–O–Fe 180°). Through its 6 O, Sn shares faces with 8 Sr, and corners with 2 Sr and 4 Sn (Sn–O–Sn 180°).", "The magnetic order is undecided, since the lowest states are too close to rank with confidence.", "The Fe ions lie on a symmetry axis and, by a rough count from the net moment, may have their d level partly filled, and no run started from a Jahn–Teller distortion that alternates from ion to ion. So r²SCAN+U could have missed a gap that needs such a distortion, or an order of the orbitals or charges.", "Occupations of the d shells' natural orbitals, out of 1 for each spin, with U = 2.5 eV on Fe: Fe, majority 1.00 × 3, 0.92, 0.83 and minority 0.34, 0.26, 0.16 × 2, 0.14.", "The electrons with a U may settle in several states, and this is the lowest that a search found in this cell.", "The crystal comes out as a metal with its U, which suits insulators: a U favours moments, and an order of charges or orbitals that would open a gap can be missed."]}, "run_times": {"relaxation_and_ground_state": ["r²SCAN+U single point, 7 runs (14 atoms, spin-polarised): from 9 s (32 k-points, light settings) to 25 s (256 k-points, light settings) on 4 vCPUs (AMD EPYC), summing to 96 s.", "r²SCAN+U single point, 10 runs (spin-polarised): from 9 s (28 atoms, 72 k-points, light settings) to 87 s (56 atoms, 128 k-points) on 16 vCPUs (AMD EPYC), summing to 3.8 min.", "r²SCAN+U search for the lowest filling of the orbitals, 2 runs (14 atoms, 16 k-points, spin-polarised, light settings): 8 to 9 s each on 4 vCPUs (AMD EPYC).", "r²SCAN+U relaxation, 2 runs (spin-polarised): 15 s (14 atoms, 196 k-points, 6 steps) and 71 s (56 atoms, 60 k-points, 5 steps) on 16 vCPUs (AMD EPYC).", "r²SCAN+U single point (14 atoms, 144 k-points, light settings): 11 s on 4 vCPUs (AMD EPYC).", "r²SCAN+U single point with band energies, 2 runs (14 atoms, 512 k-points, spin-polarised): 16 s (bands at 9 k-points) and 27 s (bands at 126 k-points) on 16 vCPUs (AMD EPYC).", "r²SCAN+U single point with density of states (14 atoms, 150 k-points, 1,200-point k-mesh for the density of states, spin-polarised): 18 s on 16 vCPUs (AMD EPYC).", "r²SCAN+U+SOC single point with density of states (14 atoms, 150 k-points, 1,200-point k-mesh for the density of states): 53 s on 16 vCPUs (AMD EPYC).", "Together these used 2.0 vCPU-hours."]}}